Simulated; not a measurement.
{"formula": "RuRhPt2", "space_group": "R3m", "property": "relaxed structure and formation energy", "method": {"name": "r²SCAN", "program": "dft", "known_error": "On alloys and other crystals with few anions or none in our tests, it missed measured formation enthalpies by 0.05 eV per atom and volumes by 1.5% on average. Its competing phases and elements may have used any of our builds. Put on one zero, their energies agreed within 0.13 meV per atom in nine of ten, but about one magnetic run in fifty ended in another state."}, "notes": ["A learned potential took the relaxation's first steps, and DFT finished it. No distortion of lower symmetry was looked for, except any that an order of spins or orbitals brings, so the crystal may be unstable against one.", "The values with spin–orbit coupling rest on a further run, with no atom moved. All the others leave it out.", "The hull is built from a list of measured and predicted phases of these elements, in the same method. Most of those were relaxed by a learned potential and then loosely by DFT, which in a few left the potential's cell as it was.", "In our tests the cohesive energies of 22 transition metals missed by 0.4 eV per atom on average, and a compound carries its elements' errors in proportion.", "The states at the Fermi level are averaged over about 0.1 eV.", "A label such as Pt1 counts that element's sites, in the structure's order.", "The formation energy is relative to hcp Ru, fcc Rh and fcc Pt.", "Our list of phases has no other structure of this formula, so none was compared."], "values": {"formation_energy_eV_per_atom": -0.012, "energy_above_hull_meV_per_atom": 25, "cohesive_energy_eV_per_atom": 5.79, "band_gap_eV": 0.0, "states_at_fermi_level_per_eV_per_atom": 1.15, "unenhanced_sommerfeld_coefficient_mJ_per_K2_per_mol_of_atoms": 2.7, "density_g_per_cm3": 17.04, "volume_Å3_per_atom": 14.47, "magnetic_order": "none", "formation_energy_with_spin_orbit_eV_per_atom": -0.006, "band_gap_with_spin_orbit_eV": 0.0, "states_at_fermi_level_with_spin_orbit_per_eV_per_atom": 1.15, "dimensions_of_bonding": 3, "is_polar": true, "nearest_neighbours_Å": {"Ru–Rh": 2.6, "Pt–Pt": 2.73}, "neighbours": {"Ru": "3 Rh at 2.60 Å, 6 Ru at 2.73 Å and 3 Pt at 2.74 Å [cuboctahedron]", "Rh": "3 Ru at 2.60 Å, 6 Rh at 2.73 Å and 3 Pt at 2.79 Å [cuboctahedron]", "Pt1": "9 Pt (6 at 2.73 and 3 at 2.86 Å) and 3 Rh at 2.79 Å [cuboctahedron]", "Pt2": "9 Pt (6 at 2.73 and 3 at 2.86 Å) and 3 Ru at 2.74 Å [cuboctahedron]"}, "lowest_mixture_of_other_formulas": [{"formula": "Ru3Rh5Pt4", "space_group": "Pmm2", "share_of_atoms": 0.429, "formation_energy_eV_per_atom": -0.043, "structure_is_from": "our own calculations"}, {"formula": "RhPt3", "space_group": "I4/mmm", "share_of_atoms": 0.286, "formation_energy_eV_per_atom": -0.025, "structure_is_from": "the Materials Project"}, {"formula": "RuPt", "space_group": "P4/nmm", "share_of_atoms": 0.286, "formation_energy_eV_per_atom": -0.037, "structure_is_from": "Alexandria"}], "energy_above_that_mixture_meV_per_atom": 25}, "structure": {"cell": {"a": 2.727, "c": 26.979}, "sites": [["Ru", "3a", 0, 0, 0], ["Rh", "3a", 0, 0, 0.2567], ["Pt", "3a", 0, 0, 0.5047], ["Pt", "3a", 0, 0, 0.7496]], "relaxed_in": "r²SCAN", "before_relaxation": {"source": "a calculated one from the Alexandria database", "space_group": "R3m", "cell": {"a": 2.747, "c": 27.267}, "sites": [["Ru", "3a", 0, 0, 0], ["Rh", "3a", 0, 0, 0.257], ["Pt", "3a", 0, 0, 0.5051], ["Pt", "3a", 0, 0, 0.7502]]}}, "notes_on_the_results": {"notes": ["No lower state came from starting with parallel or opposed spins."]}, "run_times": {"relaxation_and_ground_state": ["The learned potential PET-MAD, first guess at the structure, which DFT may not use (4 atoms): 13 s on 4 vCPUs (AMD EPYC).", "r²SCAN single point, 15 runs: from 6 s (4 atoms, 675 k-points, light settings) to 20 s (8 atoms, 361 k-points, spin-polarised, light settings) on 4 vCPUs (AMD EPYC), summing to 2.6 min.", "r²SCAN single point, 2 runs (8 atoms, 392 k-points, spin-polarised, light settings): 12 to 15 s each on 16 vCPUs (AMD EPYC).", "r²SCAN relaxation (4 atoms, 784 k-points, 5 steps): 10 s on 4 vCPUs (AMD EPYC).", "r²SCAN relaxation (4 atoms, 3,456 k-points, 5 steps): 20 s on 16 vCPUs (AMD EPYC).", "r²SCAN single point with band energies (4 atoms, 784 k-points, bands at 338 k-points): 21 s on 4 vCPUs (AMD EPYC).", "r²SCAN single point with density of states (4 atoms, 2,646 k-points): 27 s on 4 vCPUs (AMD EPYC).", "r²SCAN+SOC single point with density of states (4 atoms, 2,646 k-points): 24 s on 16 vCPUs (AMD EPYC).", "Together these used 34 vCPU-minutes."]}}